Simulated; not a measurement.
{"molecule": "Ru(allyl)2", "what": "How bis(allyl)ruthenium ionises, takes up an electron and breaks into ions, in the gas", "formula": "C6H10Ru", "ligands": {"allyl": "allyl"}, "about": "Each species is calculated as one molecule in vacuum, in its lowest form found. Molecules are chosen to fill series, and some have never been made.", "series": ["The ions of M(allyl)2, in the gas", "The ions of Ru(allyl)X, in the gas", "The ions of RuX2, in the gas", "The ions of RuCp₂₋ₙ(allyl)ₙ, in the gas", "The ions of Ru(allyl)ₙ, in the gas", "The ions of Ru(allyl)₂₋ₙClₙ, in the gas", "The ions of Ru(allyl)₂₋ₙBrₙ, in the gas", "The ions of Ru(allyl)₂₋ₙIₙ, in the gas", "The ions of Ru(allyl)2(CO)ₙ, in the gas", "Ions by the loss of allyl from M(allyl)2, in the gas", "Ions by the loss of X from Ru(allyl)X, in the gas", "Ions by the loss of allyl from Ru(allyl)X, in the gas", "Ions by the loss of X from RuX2, in the gas", "Ions by the loss of allyl from Ru(allyl)ₙ, in the gas", "Ions by the loss of allyl from Ru(allyl)2(CO)ₙ, in the gas"], "method": {"program": "PySCF 2.15.1, with density fitting. Our own code converges most of its orbitals, by direct minimisation, moves the atoms, and does some of its sums in a faster order.", "structures": "Relaxed in ωB97X-D3(BJ) and def2-TZVP (def2-SVP on C and H past 12 atoms), with core potentials beyond Kr, and with diffuse s and p functions for an anion. Differences of its forces gave the harmonic vibrations. Hirshfeld's charges and spins rest on spherical, spin-restricted Hartree–Fock atoms in their ground configurations, with fractional fillings.", "search": "A neutral's shapes, conformers and spins were searched with the learned potential OrbMol-v2, and then with DFT. Each ion was relaxed in its likely spins, first in def2-SVP, from the neutral's structure, from forms that the potential proposed and, with up to 8 atoms, from stretched and bent ones. It's the lowest form that any start reached, even if its bonds changed. Other isomers weren't searched for, and may lie lower.", "energies": "Differences of single points on those structures, with all electrons and scalar relativity (X2C), in x2c-TZVPPall with diffuse s, p and d functions (on H, x2c-TZVPall with a diffuse s). Each electronic state is the lowest found in ωB97X-D3(BJ), and the other methods start from it. Open shells are unrestricted, and so is a singlet where that was found to lower it. The main method is ωB97M-V, whose VV10 term is added after convergence, and B2GP-PLYP is a double hybrid. Each species has the spin that is lowest in ωB97M-V, unless all three other functionals put another lower. PBE0, and r²SCAN more so, tend to spread a hole or an extra electron too widely, which makes such ions too stable. An anion counts only if it holds its electron, in ωB97M-V and at its own structure, since the energy of one that doesn't depends on the basis.", "CCSD(T)": "On BHandHLYP's determinant of the same state, in x2c-QZVPPall with diffuse s to f functions (on H, x2c-TZVPPall with diffuse s and p). The empty orbitals are cut to the natural ones with fillings over about 10⁻⁴, and MP2 adds the rest. The valence is correlated, with the outer core of groups 1 to 12 and the filled d shell of groups 13 and 14. It isn't extrapolated to a complete basis.", "shared_terms": "Every method's value includes the same spin–orbit shift, from two-component X2C with Boettger's screening, in a split-valence basis, with 30% exact and 70% non-collinear Slater exchange, whose spin part is scaled where a transition metal's spin would otherwise change. In tests that scaling itself lowered a state by up to 0.14 eV (2% of an ionisation energy), and which states had it isn't recorded. The shift can also miss much of a degenerate level's lowering, which matters most in small radicals of heavy metals. Adiabatic values and thresholds are for 0 K, with the same unscaled zero-point energies. Vertical ones have none. An affinity is positive where the anion lies below the neutral.", "neutrals_whose_search_was_refined_in_PBE0-D3(BJ)_in_dft": ["Ru(allyl)2", "Ru(allyl)", "allyl"]}, "checks_against_measurements": ["On 24 measured vertical ionisation energies of transition metals' compounds (d⁰ and d¹⁰ halides and oxides, metallocenes and two carbonyls), ωB97M-V is off by a mean of 0.22 eV (2.3%), which passes the limit of 5% that was set beforehand, as do its trends. It had no case like this one, so this counts as unchecked.", "On 23 measured adiabatic ionisation energies of transition metals' compounds (small oxides, carbonyls, Cp compounds and three monofluorides), ωB97M-V is off by a mean of 0.22 eV (2.9%), which passes the limit of 5% that was set beforehand, as do its trends. It had no case like this one, so this counts as unchecked.", "On 36 measured adiabatic electron affinities of transition metals' compounds (mostly oxides and carbonyls, with only two halides), ωB97M-V is off by a mean of 0.20 eV (9.8%), which passes the limit of 12% that was set beforehand, as do its trends. It had no case like this one, so this counts as unchecked.", "On 14 measured vertical detachment energies (two thirds of them of metal halides' closed-shell anions), ωB97M-V is off by a mean of 0.13 eV (2.7%), but that is too few to judge. It gave no value for 1 more. Its mean signed error is -2.0%, and its largest is 0.22 eV. Its differences between related molecules are 17% off, and 5 of the 5 that are clearly not zero have the right sign. The other methods' mean errors are PBE0-D3(BJ) 11.1% on 14, r²SCAN-D4 15.0% on 14, B2GP-PLYP-D3(BJ) 5.4% on 14, CCSD(T) 1.2% on 14.", "On 16 measured thresholds of dissociative ionisation (of halomethanes, three hydrides and three carbonyls), ωB97M-V is off by a mean of 0.25 eV (2.1%), which passes the limit of 3% that was set beforehand, as do its trends. It had no case like this one, so this counts as unchecked.", "Vertical affinities and the other thresholds have no check of their own."], "check_of_the_search": "120 of these molecules, of up to 25 atoms, were drawn at random and calculated again from other starts, with twice the search. Of 63 main-group ones, 59 kept their ionisation energies and adiabatic affinity within 0.05 eV (about 0.5% of an ionisation energy), and in 1 a value changed by over 0.2 eV or only one search found the ion. Of 57 with a transition metal, 54 kept their ionisation energies and adiabatic affinity within 0.05 eV (about 0.5% of an ionisation energy), and in none a value changed by over 0.2 eV or only one search found the ion.", "check_in_a_second_code": "Psi4 1.11 repeated ωB97M-V's single points for 56 small molecules drawn at random, from its own first guess and with no search for the electronic state. Of 99 adiabatic ionisation energies and affinities, 88 agree within 0.02 eV (about 0.2% of an ionisation energy, or 1% of an affinity), and 9 differ by over 0.1 eV. In 8 of those Psi4's total energies are the higher, as they would be if it stopped in a higher state. The median difference is 0.3 meV. ", "doubts": ["Some of these results are doubtful; see the notes after them."], "ionisation": {"vertical_ionisation_energy": {"eV": {"ωB97M-V": 6.97, "PBE0-D3(BJ)": 6.92, "r²SCAN-D4": 6.95, "B2GP-PLYP-D3(BJ)": 7.08, "CCSD(T)": 7.12}, "agreement": "They agree on its sign, and span 0.20 eV (3% of ωB97M-V's).", "of_which_eV": {"spin–orbit": 0.0}}, "adiabatic_ionisation_energy": {"eV": {"ωB97M-V": 6.47, "PBE0-D3(BJ)": 6.48, "r²SCAN-D4": 6.52, "B2GP-PLYP-D3(BJ)": 6.61, "CCSD(T)": 6.65}, "agreement": "They agree on its sign, and span 0.18 eV (3% of ωB97M-V's).", "of_which_eV": {"zero-point": 0.03, "spin–orbit": 0.0}}, "the_ion's_relaxation_from_the_neutral's_structure_in_ωB97M-V_eV": -0.53, "the_orbital_that_is_emptied_in_ωB97M-V": {"percent_on": {"Ru 4d": 87, "C 2p": 7}, "rms_radius_Å": 1.3, "without_that_electron_it_is_a": "doublet"}}, "attachment": {"adiabatic_electron_affinity": {"eV": {"ωB97M-V": 1.12, "PBE0-D3(BJ)": 1.1, "r²SCAN-D4": 1.15, "B2GP-PLYP-D3(BJ)": 1.17, "CCSD(T)": 1.17}, "agreement": "They agree on its sign, and span 0.07 eV (6% of ωB97M-V's).", "of_which_eV": {"zero-point": 0.08, "spin–orbit": 0.01}}, "anion's_vertical_detachment_energy": {"eV": {"ωB97M-V": 1.26, "PBE0-D3(BJ)": 1.16, "r²SCAN-D4": 1.21, "B2GP-PLYP-D3(BJ)": 1.5, "CCSD(T)": 1.41}, "agreement": "They agree on its sign, and span 0.34 eV (27% of ωB97M-V's).", "of_which_eV": {"spin–orbit": 0.0}}, "the_extra_electron's_orbital_in_the_relaxed_anion_in_ωB97M-V": {"percent_on": {"Ru 4d": 78, "Ru 5s": 11, "C 2p": 8}, "rms_radius_Å": 1.4, "without_that_electron_it_is_a": "triplet"}, "notes": ["At the neutral's structure, Ru(allyl)2⁻ isn't bound in these calculations, so no vertical affinity is given."]}, "breaking": {"a_threshold_is": "The least energy that an electron has to bring, for two parts at rest in their lowest forms. An ion can appear later than that, since no barrier or rate of breaking is calculated, and attachment happens only at the molecule's resonances, which aren't calculated either. A negative threshold means that the step gives out energy. To break a bond into neutrals or an ion pair, an electron usually has to excite the molecule first, which can take several eV more than the energy given. Only the breaks that are listed were calculated, and another, such as one within a ligand or the loss of H2 or HX, may need less.", "breaks": [{"parts": [{"species": "Ru(allyl)", "name": "(allyl)ruthenium", "spins": {"Ru(allyl)": "doublet", "Ru(allyl)⁺": "triplet", "Ru(allyl)⁻": "singlet"}, "in_ωB97M-V_eV": {"adiabatic ionisation energy": 6.49, "adiabatic electron affinity": 0.3}}, {"species": "allyl", "name": "allyl radical", "spins": {"allyl": "doublet", "allyl⁺": "singlet", "allyl⁻": "singlet"}, "in_ωB97M-V_eV": {"adiabatic ionisation energy": 8.01, "adiabatic electron affinity": 0.49}}], "thresholds": [{"bond dissociation energy at 0 K": "Ru(allyl)2 → Ru(allyl) + allyl", "eV": {"ωB97M-V": 3.06, "PBE0-D3(BJ)": 3.06, "r²SCAN-D4": 3.15, "B2GP-PLYP-D3(BJ)": 3.33, "CCSD(T)": 3.38}, "agreement": "They agree on its sign, and span 0.32 eV (10% of ωB97M-V's).", "of_which_eV": {"zero-point": -0.15, "spin–orbit": -0.02}}, {"dissociative ionisation": "e⁻ + Ru(allyl)2 → Ru(allyl)⁺ + allyl + 2 e⁻", "eV": {"ωB97M-V": 9.55, "PBE0-D3(BJ)": 9.55, "r²SCAN-D4": 9.67, "B2GP-PLYP-D3(BJ)": 9.97, "CCSD(T)": 9.98}, "agreement": "They agree on its sign, and span 0.43 eV (5% of ωB97M-V's).", "of_which_eV": {"zero-point": -0.12, "spin–orbit": -0.01}, "dissociation_energy_of_Ru(allyl)2⁺_into_these_in_ωB97M-V_eV": 3.08}, {"dissociative ionisation": "e⁻ + Ru(allyl)2 → Ru(allyl) + allyl⁺ + 2 e⁻", "eV": {"ωB97M-V": 11.07, "PBE0-D3(BJ)": 11.25, "r²SCAN-D4": 11.45, "B2GP-PLYP-D3(BJ)": 11.31, "CCSD(T)": 11.47}, "agreement": "They agree on its sign, and span 0.40 eV (4% of ωB97M-V's).", "of_which_eV": {"zero-point": -0.08, "spin–orbit": -0.02}, "dissociation_energy_of_Ru(allyl)2⁺_into_these_in_ωB97M-V_eV": 4.6}, {"dissociative attachment": "e⁻ + Ru(allyl)2 → Ru(allyl)⁻ + allyl", "eV": {"ωB97M-V": 2.78, "PBE0-D3(BJ)": 2.69, "r²SCAN-D4": 2.66, "B2GP-PLYP-D3(BJ)": 3.0, "CCSD(T)": 2.92}, "agreement": "They agree on its sign, and span 0.34 eV (12% of ωB97M-V's).", "of_which_eV": {"zero-point": -0.17}, "dissociation_energy_of_Ru(allyl)2⁻_into_these_in_ωB97M-V_eV": 3.89}, {"dissociative attachment": "e⁻ + Ru(allyl)2 → Ru(allyl) + allyl⁻", "eV": {"ωB97M-V": 2.57, "PBE0-D3(BJ)": 2.66, "r²SCAN-D4": 2.81, "B2GP-PLYP-D3(BJ)": 2.87, "CCSD(T)": 2.9}, "agreement": "They agree on its sign, and span 0.33 eV (13% of ωB97M-V's).", "of_which_eV": {"zero-point": -0.22, "spin–orbit": -0.02}, "dissociation_energy_of_Ru(allyl)2⁻_into_these_in_ωB97M-V_eV": 3.7}, {"ion pair": "e⁻ + Ru(allyl)2 → Ru(allyl)⁺ + allyl⁻ + e⁻", "eV": {"ωB97M-V": 9.07, "PBE0-D3(BJ)": 9.15, "r²SCAN-D4": 9.33, "B2GP-PLYP-D3(BJ)": 9.5, "CCSD(T)": 9.51}, "agreement": "They agree on its sign, and span 0.44 eV (5% of ωB97M-V's).", "of_which_eV": {"zero-point": -0.19, "spin–orbit": -0.01}}]}], "notes": ["In ωB97M-V the lowest dissociative ionisation here is e⁻ + Ru(allyl)2 → Ru(allyl)⁺ + allyl + 2 e⁻, at 9.55 eV. It's the lowest in the other methods too.", "In ωB97M-V the lowest dissociative attachment here is e⁻ + Ru(allyl)2 → Ru(allyl) + allyl⁻, at 2.57 eV. Another is lower in r²SCAN-D4."]}, "structures": [{"species": "Ru(allyl)2", "spin": "singlet", "spins_relaxed": ["singlet", "triplet"], "electronic_energies_of_other_low_spins_over_this_one_eV": {"triplet": {"ωB97M-V": 0.09, "PBE0-D3(BJ)": 0.04, "r²SCAN-D4": 0.06, "B2GP-PLYP-D3(BJ)": 0.31}}, "in_ωB97X-D3(BJ)": {"parts": [{"part": "Ru", "count": 1, "Hirshfeld_charge_e": 0.36}, {"part": "allyl", "count": 2, "distances_Å": {"Ru–C": [2.047, 2.1, 2.158]}, "Hirshfeld_charge_e": -0.18}], "angles_degrees": {"allyl–Ru–allyl": [130]}, "zero_point_energy_eV": 3.861, "atoms_Å": "Ru 0.000 0.000 0.000; C -1.318 1.679 -0.316; C -1.043 1.484 1.057; C 0.339 1.408 1.448; H -2.345 1.596 -0.684; H -0.676 2.368 -0.890; H -1.830 1.148 1.740; H 1.050 2.129 1.009; H 0.580 1.127 2.479; C 1.350 -1.670 0.209; C 0.363 -1.669 1.221; C -1.010 -1.590 0.803; H 2.407 -1.579 0.476; H 1.155 -2.238 -0.717; H 0.636 -1.472 2.264; H -1.786 -1.455 1.564; H -1.335 -2.206 -0.053"}}, {"species": "Ru(allyl)2⁺", "spin": "doublet", "⟨S²⟩_in_ωB97M-V": 0.76, "spins_relaxed": ["doublet", "quartet"], "starts_relaxed": {"by the learned potential": 30, "by DFT": 3}, "in_ωB97X-D3(BJ)": {"parts": [{"part": "Ru", "count": 1, "Hirshfeld_charge_e": 0.56, "Hirshfeld_spin": 1.0}, {"part": "allyl", "count": 2, "distances_Å": {"Ru–C": [2.066, 2.176, 2.197]}, "Hirshfeld_charge_e": 0.22, "Hirshfeld_spin": 0.0}], "angles_degrees": {"allyl–Ru–allyl": [137]}, "zero_point_energy_eV": 3.893, "atoms_Å": "Ru 0.000 0.000 0.000; C -0.041 1.388 1.530; C 0.383 2.129 0.383; C -0.416 1.999 -0.754; H 0.629 1.288 2.389; H -1.115 1.393 1.785; H 1.409 2.506 0.308; H -1.510 1.895 -0.642; H -0.068 2.345 -1.732; C 1.883 -0.731 0.432; C 0.989 -1.640 1.078; C -0.031 -2.158 0.279; H 2.584 -0.141 1.033; H 2.249 -0.988 -0.576; H 0.918 -1.675 2.170; H -0.883 -2.683 0.721; H 0.167 -2.375 -0.786"}}, {"species": "Ru(allyl)2⁻", "spin": "doublet", "⟨S²⟩_in_ωB97M-V": 0.76, "spins_relaxed": ["doublet", "quartet"], "starts_relaxed": {"by the learned potential": 30, "by DFT": 3}, "in_ωB97X-D3(BJ)": {"parts": [{"part": "Ru", "count": 1, "Hirshfeld_charge_e": 0.19, "Hirshfeld_spin": 0.97}, {"part": "allyl", "count": 2, "distances_Å": {"Ru–C": [2.073, 2.162, 2.162]}, "Hirshfeld_charge_e": -0.6, "Hirshfeld_spin": 0.01}], "angles_degrees": {"allyl–Ru–allyl": [168]}, "zero_point_energy_eV": 3.783, "atoms_Å": "Ru 0.000 0.000 0.000; C -1.973 -0.868 -0.161; C -1.987 0.465 0.367; C -1.452 1.550 -0.402; H -2.302 -1.683 0.498; H -2.193 -1.043 -1.224; H -2.242 0.625 1.425; H -1.625 1.595 -1.487; H -1.393 2.536 0.078; C 1.383 -1.615 -0.393; C 2.027 -0.428 0.088; C 1.903 0.803 -0.637; H 1.422 -2.510 0.241; H 1.366 -1.836 -1.470; H 2.463 -0.420 1.096; H 2.330 1.708 -0.185; H 1.933 0.802 -1.736"}}], "notes_on_the_results": {"doubts": ["ωB97M-V is 0.44 eV from CCSD(T) for e⁻ + Ru(allyl)2 → Ru(allyl)⁺ + allyl⁻ + e⁻ (and over 0.35 eV for 2 more thresholds), so the main value is unsure.", "CCSD(T) is unsure, since its triples move it by 0.71 eV for e⁻ + Ru(allyl)2 → Ru(allyl)⁺ + allyl + 2 e⁻.", "The triplet of Ru(allyl)2 lies too close to its singlet to be sure of its spin.", "The triplet of Ru(allyl)⁻ lies too close to its singlet to be sure of its spin.", "In ωB97M-V, Ru(allyl)⁻ is a mixture of spins (⟨S²⟩ is 0.88, against 0.00 for a pure singlet), and no energy is corrected for that.", "The run of Ru(allyl)⁻ with spin–orbit coupling didn't converge in its own spin, so its values lack that shift."]}, "run_times": ["ωB97X-D3(BJ) relaxations of a neutral species, with its vibrations, and its single points in four functionals and with spin–orbit coupling, and its ions at that structure, its Hartree–Fock orbitals and its dipole in small fields, in PySCF (17 atoms): 1,072 s on 8 vCPUs (AMD EPYC).", "CCSD(T) in a quadruple-zeta basis, in PySCF, 5 runs (17 atoms): 783 to 7,204 s each on 32 vCPUs (AMD EPYC, Intel Xeon).", "search over the ions' shapes, conformers and spins, with the learned potential OrbMol-v2, 3 runs (8 to 17 atoms): 38 to 212 s each on 4 vCPUs (AMD EPYC, Intel Xeon).", "ωB97X-D3(BJ) relaxations of a cation, with its vibrations, and its single points in four functionals and with spin–orbit coupling, in PySCF (17 atoms): 959 s on 8 vCPUs (Intel Xeon).", "ωB97X-D3(BJ) relaxations of an anion, with its vibrations, and its single points in four functionals and with spin–orbit coupling, in PySCF (17 atoms): 1,651 s on 8 vCPUs (AMD EPYC).", "ωB97X-D3(BJ) relaxations of a neutral species, with its vibrations, and its single points in four functionals and with spin–orbit coupling, and its ions at that structure, its Hartree–Fock orbitals and its dipole in small fields, in PySCF, 2 runs (8 to 9 atoms): 275 to 1,168 s each on 4 vCPUs (AMD EPYC).", "CCSD(T) in a quadruple-zeta basis, in PySCF, 6 runs (9 atoms): 301 to 884 s each on 16 vCPUs (AMD EPYC, Intel Xeon).", "ωB97X-D3(BJ) relaxations of a cation, with its vibrations, and its single points in four functionals and with spin–orbit coupling, in PySCF, 2 runs (8 to 9 atoms): 130 to 805 s each on 4 vCPUs (AMD EPYC).", "ωB97X-D3(BJ) relaxations of an anion, with its vibrations, and its single points in four functionals and with spin–orbit coupling, in PySCF, 2 runs (8 to 9 atoms): 205 to 1,515 s each on 4 vCPUs (AMD EPYC).", "CCSD(T) in a quadruple-zeta basis, in PySCF, 3 runs (8 atoms): 22 to 119 s each on 4 vCPUs (AMD EPYC)."]}